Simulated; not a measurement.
{"material": "amorphous Al₅₈Si₃₅Ba₇ oxynitride with 40% N", "nominal_atomic_percent": {"Al": 24.51, "Ba": 2.96, "N": 23.1, "O": 34.65, "Si": 14.79}, "how_its_cells_were_made": "The learned potential PET-MAD-S 1.6 cooled 6 melts of about 99 atoms (starting temperature 3700 to 4300 K) at 82 to 95 K/ps, with its pressure corrected to DFT's, to 45% of their starting temperature, and then to 300 K in a few ps. VASP, in r²SCAN+rVV10 without spin, then relaxed each glass's atoms and volume at 0 K. Springs kept the hot anions from pairing. So fast a quench leaves more disorder than a real glass has, and the composition may really crystallise or unmix.", "cell": "Number 2 of 6. One cell's values scatter about the glass's.", "atoms_in_the_cell": {"Al": 23, "Ba": 3, "N": 23, "O": 33, "Si": 15}, "structure": {"method": "A learned potential's quench, last relaxed in r²SCAN+rVV10 by our DFT code.", "cubic_cell_side_angstrom": 10.502, "positions_angstrom": {"Al": [[9.48, 0.15, 1.04], [3.99, 1.02, 9.97], [5.59, 2.55, 1.64], [6.91, 7.53, 3.29], [9.2, 5.76, 4.1], [4.6, 4.87, 3.82], [9.41, 0.61, 4.05], [5.63, 3.16, 9.5], [5.8, 3.92, 6.42], [4.22, 5.6, 8.51], [8.28, 4.5, 0.37], [9.38, 7.3, 1.33], [5.2, 1.7, 4.52], [8.64, 6.57, 9.0], [7.03, 9.73, 5.53], [1.71, 0.27, 8.43], [0.43, 4.77, 1.93], [3.09, 8.24, 8.87], [5.62, 8.71, 0.65], [1.85, 7.93, 1.29], [6.79, 0.15, 2.59], [6.82, 0.42, 9.99], [9.59, 1.14, 8.77]], "Ba": [[1.58, 2.54, 4.58], [4.26, 7.67, 5.68], [10.25, 8.62, 6.39]], "N": [[6.2, 9.79, 7.14], [4.3, 10.02, 0.53], [4.28, 1.32, 2.87], [9.07, 2.4, 4.44], [4.36, 2.65, 0.25], [5.63, 1.38, 8.88], [0.45, 10.4, 4.31], [7.45, 7.28, 7.77], [9.82, 8.92, 0.68], [3.06, 9.65, 7.75], [7.01, 7.99, 5.06], [2.39, 9.48, 2.38], [9.2, 3.95, 1.84], [6.71, 9.13, 9.79], [4.41, 4.51, 2.03], [1.82, 8.54, 10.1], [9.33, 2.38, 7.38], [0.01, 10.12, 8.62], [0.44, 5.15, 3.78], [6.72, 2.22, 6.35], [2.23, 1.38, 9.73], [4.39, 1.16, 6.14], [1.72, 3.64, 1.06]], "O": [[6.21, 5.59, 5.99], [5.53, 4.31, 8.18], [5.43, 6.45, 3.24], [7.82, 4.72, 4.01], [4.83, 7.49, 8.43], [0.75, 4.47, 7.72], [6.45, 0.99, 1.11], [3.36, 4.8, 7.06], [10.11, 7.46, 8.83], [10.45, 2.66, 9.55], [8.56, 0.18, 2.58], [8.94, 4.71, 9.01], [8.6, 7.06, 2.93], [8.34, 6.32, 0.25], [8.94, 6.27, 5.79], [1.4, 7.79, 4.08], [2.51, 6.64, 8.31], [1.35, 6.36, 6.06], [3.11, 5.62, 4.38], [0.48, 6.52, 1.39], [6.8, 3.62, 0.22], [4.91, 3.52, 4.87], [2.89, 9.74, 5.03], [0.29, 1.28, 1.21], [6.32, 0.24, 4.28], [3.13, 6.88, 1.84], [6.42, 8.91, 2.27], [8.52, 0.86, 10.1], [3.67, 5.11, 10.08], [8.54, 0.26, 5.71], [6.79, 2.62, 2.97], [1.74, 1.07, 6.75], [5.47, 6.96, 0.66]], "Si": [[3.39, 3.96, 0.72], [1.93, 5.51, 7.32], [9.98, 3.65, 8.3], [8.38, 1.99, 5.99], [3.64, 0.01, 2.0], [7.41, 6.72, 6.16], [1.69, 9.44, 3.89], [8.26, 3.38, 3.21], [5.71, 0.97, 7.21], [3.06, 0.16, 6.4], [1.17, 2.22, 0.22], [1.59, 6.18, 4.43], [4.56, 6.22, 1.73], [0.19, 8.76, 9.71], [6.33, 8.48, 8.32]]}}, "density": {"method": "The volume that VASP's r²SCAN+rVV10 gave after the learned potential's quench.", "known_error": "It was 4% from the measured density (root mean square) in 45 oxide glasses and dense films.", "g_per_cm3": 3.3}, "thermal_conductivity": {"method": "Calculated by the harmonic theory of Allen and Feldman, in r²SCAN+rVV10 without spin, by our plane-wave PAW DFT code. That relaxed the cell's atoms again at its volume, to 0.003 eV/Å, and found its force constants by perturbation theory, at 500 eV and Γ. They were interpolated to 4×4×4 wavevectors, with the long-ranged forces of the Born charges. A mode's diffusivity sums its couplings to the others by the heat flux, and we gave that sum's delta function a Gaussian's standard deviation of 1.6 meV, which is four spacings of the lower half of the modes. The modes have Bose–Einstein statistics, and the structure is frozen at every temperature. Anharmonicity, the long free paths of sound waves, any electrons' heat and a film's interfaces are left out.", "known_error": "It usually reads low, and it failed its check on films. For about 55 bulk oxide glasses at room temperature, it gave a median 0.8 of the measured value, and 0.65 to 1.1 for eight in ten. About a quarter of those were measured as diffusivities, which we multiplied by our own heat capacities. For 19 oxide and nitride films the median was 0.8 too, but that range was 0.5 to 1.6, and it predicted the changes between one laboratory's films no better than assuming none. In–Zn and In–Ga–Zn oxides read 0.45 to 0.75, and no oxide of Hf or Zr could be checked. Other temperatures are nearly unchecked, and the cold values can be much lower still, as Si₃N₄'s was at 100 K.", "at_300_k_w_per_m_k": 1.24, "along_x_y_and_z_at_300_k_w_per_m_k": [1.15, 1.28, 1.29], "by_temperature_w_per_m_k": {"100 K": 0.483, "150 K": 0.766, "200 K": 0.977, "250 K": 1.13, "300 K": 1.24, "400 K": 1.39, "500 K": 1.47, "600 K": 1.52}}, "dielectric_response": {"method": "Perturbation theory in r²SCAN+rVV10 by our DFT code, on a shifted 2×2×2 mesh, with the ions' part from the harmonic modes at Γ. One soft mode can dominate that part in a cell.", "known_error": "These weren't themselves checked against measurements. In 356 oxide cells both constants were a median 2% above those of a method in VASP, whose static constant erred by about 25% against measured oxides. That one was 1.6 to 1.8 times too high for five of nine films with much La or Zr, and only 0.4 to 0.6 of the four highest measured constants, those of Nb₂O₅, SrTa₂O₆, LaLuO₃ and a bismuth borate.", "electronic_dielectric_constant": 3.33, "static_dielectric_constant": 10.1, "mean_born_charges_e": {"Al": 2.75, "Ba": 2.7, "N": -2.28, "O": -1.98, "Si": 3.09}}, "run_times": ["r²SCAN+rVV10 relaxation, perturbation theory with a field and Allen–Feldman sums in our DFT code (97 atoms): 338 s on 16 vCPUs (AMD EPYC)."]}